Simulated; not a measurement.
{"formula": "SrPd2F11", "space_group": "I4/mcm", "property": "relaxed structure and formation energy", "method": {"name": "r²SCAN", "program": "dft", "known_error": "On oxides and halides in our tests, it missed measured formation enthalpies by 0.07 eV per atom and volumes by 1% on average. Its competing phases and elements may have used one too. Put on one zero, their energies agreed within 0.13 meV per atom in nine of ten, but about one magnetic run in fifty ended in another state."}, "notes": ["A learned potential took the relaxation's first steps, and DFT finished it. No distortion of lower symmetry was looked for, except any that an order of spins or orbitals brings, so the crystal may be unstable against one.", "The hull is built from a list of measured and predicted phases of these elements, in the same method. Most of those were relaxed by a learned potential and then loosely by DFT, which in a few left the potential's cell as it was.", "In our tests the cohesive energies of 22 transition metals missed by 0.4 eV per atom on average, and a compound carries its elements' errors in proportion.", "The states at the Fermi level are averaged over about 0.1 eV.", "A label such as F1 counts that element's sites, in the structure's order.", "The formation energy is relative to fcc Sr (ferromagnetic in r²SCAN, unlike the real metal; the moments lower that metal by about 8 meV per Sr atom), fcc Pd (ferromagnetic in r²SCAN, unlike the real metal; the moments lower that metal by about 10 meV per Pd atom) and F₂ molecules.", "Our list of phases has no other structure of this formula, so none was compared.", "Without a U, r²SCAN can turn an insulating oxide or halide with moments into a metal.", "r²SCAN can give a metal moments that are too large, or that the real one lacks, and can choose the wrong order."], "caution": "Some of these results are doubtful; see the notes after them.", "structure": {"cell": {"a": 8.934, "c": 10.621}, "sites": [["Sr", "4a", 0, 0, 0.25], ["Pd", "8h", 0.158, 0.658, 0], ["F", "4d", 0, 0.5, 0], ["F", "8h", 0.3025, 0.8025, 0], ["F", "32m", 0.0544, 0.2336, 0.3738]], "relaxed_in": "r²SCAN", "before_relaxation": {"source": "a calculated one from the Alexandria database", "space_group": "I4/mcm", "cell": {"a": 9.105, "c": 10.726}, "sites": [["Sr", "4a", 0, 0, 0.25], ["Pd", "8h", 0.1582, 0.6582, 0], ["F", "4d", 0, 0.5, 0], ["F", "8h", 0.3032, 0.8032, 0], ["F", "32m", 0.0541, 0.2336, 0.3726]]}}, "values": {"formation_energy_eV_per_atom": -1.931, "energy_above_hull_meV_per_atom": 32, "cohesive_energy_eV_per_atom": 3.34, "band_gap_eV": 0.0, "states_at_fermi_level_per_eV_per_atom": 0.71, "unenhanced_sommerfeld_coefficient_mJ_per_K2_per_mol_of_atoms": 1.67, "density_g_per_cm3": 3.99, "volume_Å3_per_atom": 15.14, "magnetic_order": "ferromagnetic", "kind_of_order_is_decided_in_this_method": false, "net_moment_μB_per_formula_unit": 1.0, "dimensions_of_bonding": 3, "is_polar": false, "nearest_neighbours_Å": {"Pd–F": 1.83, "Sr–F": 2.51}, "neighbours": {"Sr": "8 F at 2.51 Å", "Pd": "6 F (1 at 1.83, 4 at 1.90 and 1 at 2.00 Å) [PdF₆ octahedron]", "F1": "2 Pd at 2.00 Å (180° apart)", "F2": "1 Pd at 1.83 Å", "F3": "1 Pd at 1.90 Å and 1 Sr at 2.51 Å"}, "shortest_distances_of_other_pairs_Å": {"Pd–Pd": 3.99}, "lowest_mixture_of_other_formulas": [{"formula": "SrPdF6", "space_group": "R-3", "share_of_atoms": 0.571, "formation_energy_eV_per_atom": -2.578, "structure_is_by_analogy": true}, {"formula": "PdF4", "space_group": "I4_1md", "share_of_atoms": 0.357, "formation_energy_eV_per_atom": -1.362, "structure_is_from": "the Materials Project"}, {"formula": "F2", "space_group": "C2/c", "share_of_atoms": 0.071, "formation_energy_eV_per_atom": -0.048, "structure_is_from": "the Materials Project"}], "energy_above_that_mixture_meV_per_atom": 32}, "notes_on_the_results": {"notes": ["Through its 8 F, Sr shares corners with 8 Pd. Through its 6 F, Pd shares corners with 4 Sr and 1 Pd (Pd–F–Pd 180°).", "The magnetic order is undecided, since the lowest states are too close to rank with confidence.", "Its Fermi level lies about 0.1 eV below a gap of about 1.6 eV, with 2 holes between them for every 28 atoms."]}, "run_times": {"relaxation_and_ground_state": ["The learned potential PET-MAD, first guess at the structure, which DFT may not use (28 atoms): 15 s on 4 vCPUs (AMD EPYC).", "r²SCAN single point, 2 runs (28 atoms): 15 s (4×4×4 k-mesh, light settings) and 24 s (3×3×3 k-mesh, spin-polarised) on 4 vCPUs (AMD EPYC).", "r²SCAN single point, 8 runs (spin-polarised): from 11 s (28 atoms, 4×4×4 k-mesh, light settings) to 46 s (56 atoms, 108 k-points) on 16 vCPUs (AMD EPYC), summing to 3.5 min.", "r²SCAN relaxation (28 atoms, 5×5×5 k-mesh, spin-polarised, 5 steps): 25 s on 16 vCPUs (AMD EPYC).", "r²SCAN single point (28 atoms, 4×4×4 k-mesh, spin-polarised, light settings): 29 s on 16 vCPUs (AMD EPYC).", "r²SCAN single point with band energies, 2 runs (28 atoms, 6×6×6 k-mesh, spin-polarised): 29 s (bands at 3 k-points) and 38 s (bands at 59 k-points) on 16 vCPUs (AMD EPYC).", "Together these used 93 vCPU-minutes."]}}